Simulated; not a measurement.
{"step": "SiF2N(CH3)2* → N(CH3)2* + SiF2*", "face": "C54-TiSi₂(111)", "about": "Part of a network of reactions for the thermal atomic layer deposition of TiSi2 on itself. The slab was cut from the crystal at rev-vdW-DF2's lattice (a = 4.805, b = 8.267, c = 8.541 Å), and is 6.9 Å thick, with its lowest 42% of atoms held and Si outermost. In rev-vdW-DF2 it had the lowest surface energy of 26 endings of 9 low-index faces that aren't polar, each in its smallest cell, at chemical potentials midway between those of the film's equilibria with its two neighbouring solids. In rev-vdW-DF2's tests of this slab with Cl, CO and an adatom, a finer k-mesh than the energies' moved an energy of adsorption by up to 0.01 eV (1.1%), a wider cell (where the site was the same) by 0.006 eV (0.5%), and more held layers by 0.04 eV (3.5%), where the percentages are of those energies' mean size. The film is taken to be this form of the crystal, though it may grow in another, or be amorphous.", "method": "Plane-wave PAW DFT in our DFT code. rev-vdW-DF2 made the structures and vibrations, from starts that learned potentials proposed, and r²SCAN+rVV10, optB88-vdW and RPBE are single points on those structures. optB88-vdW is close kin to rev-vdW-DF2, so their agreement shows little, and RPBE has no dispersion, so it binds large fragments too weakly. A star marks what is adsorbed. Each fragment is alone in its cell on a clean face, where a film that grows is crowded and rough. Energies are electronic, with no zero-point energy unless they say so. The slab is Ti24Si48, with its lowest 30 atoms held, in a cell of 1.36 nm² by 25 Å, with a dipole correction. Its k-mesh is 2×2 shifted for structures and 3×3 for energies, which are extrapolated from a Gaussian smearing of 0.2 eV. Each energy had a search for lower electronic states. rev-vdW-DF2's also tested for a magnet, and the other methods have spin only where it found one. Wavenumbers are with the slab held still, so by the reduced mass the stretch of a bond to one of its atoms is too low, by up to about half where that atom is much the lighter. Reactants and products are each at their lowest found, and apart, from runs that aren't among those timed here. Atoms count as bonded within 1.22 times the sum of their covalent radii plus 0.1 Å, and hollows of different stacking aren't told apart.", "search": "The learned potential PET-MAD began 18 scans and 40 guesses with the bonds half made, and refined the lowest, which it also tried at 24 other places. Another learned potential climbed from 32 copies of the lowest tops. DFT tried 2 of the lowest paths, and a lower one may exist. Moves between sites and conformers are taken to be faster than the step. One calculator jumped between all these structures, which is the likely cause of any warning on its trajectory's energy.", "known_errors": ["Against 15 barriers of small molecules on Ru, Rh, Ir and NiAl, derived from measurements (three are those of functionals that match molecular beams, one of them RPBE), the mean absolute error was 0.41 eV (46% of the mean size) in rev-vdW-DF2, 0.50 (55%) in r²SCAN+rVV10, 0.35 (39%) in optB88-vdW and 0.16 (18%) in RPBE. On average rev-vdW-DF2 put the 7 from the gas 0.56 eV (77%) too low, the 5 splittings on the surface 0.29 eV (31%) too low and the 3 recombinations 0.28 eV (22%) too high. In rev-vdW-DF2, 29 differences between them of over 0.2 eV (0.87 on average) were 58% off, and 86% had the right sign. So rev-vdW-DF2 missed our pass mark (0.2 eV and 25%, with differences under 50% off and 85% right in sign). RPBE met it. Trends between faces are barely tested. No measured case had a halogen, a precursor or a large ligand, or was on Mo or a silicide.", "A random 162 steps were searched again on PET-MAD alone, about three times as hard and from another seed. In rev-vdW-DF2 its top was over 0.1 eV lower (about 14% of a typical barrier) in 24, and that much higher in 11. Only 10 of the lower ones were converged saddles that lead to the products, and those were at most 0.5 eV lower.", "As a test of the program alone, VASP made r²SCAN+rVV10 single points on the same structures for 1099 steps of smaller fragments without spin. Its barriers differed from our DFT code's by a mean 0.004 eV (0.6% of their mean size), and by at most 0.03."], "outcome": "The top is a saddle that was converged on DFT's forces, with a negative curvature along its mode. DFT relaxations from its two sides gave the structures before and after it. Those could stop at 0.05 eV/Å, so either may be a shelf and no true minimum.", "top_above_the_reactants_eV": {"rev-vdW-DF2": 0.82, "r²SCAN+rVV10": 0.89, "optB88-vdW": 0.83, "RPBE": 0.71, "range": "0.18 eV, 22% of their mean size (0.07 eV without RPBE)"}, "reaction_energy_eV": {"rev-vdW-DF2": 0.55, "r²SCAN+rVV10": 0.58, "optB88-vdW": 0.6, "RPBE": 0.62, "range": "0.07 eV, 12% of their mean size (0.05 eV without RPBE)", "signs": "agree"}, "rates": {"about": "By transition-state theory, at kT/h over the highest in free energy of the top and the two sides, with no tunnelling, diffusion or count of equivalent paths. Where two fragments meet, a constant is per site, and is to be multiplied by both coverages. The adsorbate's atoms vibrate harmonically on a rigid slab, with imaginary modes and those under 50 cm⁻¹ raised to that, which understates the entropy of what is loosely bound.", "°C": [200, 300, 400], "forward": {"rev-vdW-DF2_zero_point_change_to_the_top_eV": -0.06, "rev-vdW-DF2_prefactor_over_the_top_at_300_°C_per_s": "6.2e+13", "log10_rate_constant_per_s": {"rev-vdW-DF2": [5.6, 7.1, 8.1], "r²SCAN+rVV10": [4.8, 6.5, 7.6], "optB88-vdW": [5.6, 7.1, 8.1], "RPBE": [6.8, 8.1, 9.0], "range": [2.0, 1.6, 1.4], "range_without_RPBE": [0.8, 0.6, 0.5]}}, "backward": {"rev-vdW-DF2_zero_point_change_to_the_top_eV": -0.03, "rev-vdW-DF2_prefactor_over_the_top_at_300_°C_per_s": "1.5e+13", "log10_rate_constant_per_s": {"rev-vdW-DF2": [10.5, 11.0, 11.4], "r²SCAN+rVV10": [10.1, 10.7, 11.1], "optB88-vdW": [11.0, 11.4, 11.7], "RPBE": [12.5, 12.7, 12.8], "range": [2.4, 2.0, 1.7], "range_without_RPBE": [0.9, 0.7, 0.6]}}}, "in_rev-vdW-DF2": {"apart": {"SiF2N(CH3)2*": "N to 1 Si; Si to 1 Si and 1 Ti", "N(CH3)2*": "N to 1 Si and 1 Ti", "SiF2*": "Si to 2 Si and 1 Ti"}, "along_the_path": {"before": {"eV_against_the_top_on_the_structures_mesh": -0.82, "parting_N5–Si10_Å": 1.9, "bonded": "N to 1 Si; Si to 1 Si and 1 Ti"}, "top": {"eV_against_the_top_on_the_structures_mesh": 0.0, "parting_N5–Si10_Å": 3.02, "bonded": "N to 1 Si; Si to 2 Si and 1 Ti"}, "after": {"eV_against_the_top_on_the_structures_mesh": -0.28, "parting_N5–Si10_Å": 4.27, "bonded": "N to 1 Si and 1 Ti; Si to 2 Si and 1 Ti"}}, "at_the_top": {"bonds_to_the_slab_Å": {"N5–Si(s)": [1.76], "Si10–Ti(s)": [2.42], "Si10–Si(s)": [2.67, 2.86]}, "own_bonds_Å": {"C1–N5": 1.46, "N5–C6": 1.46, "Si10–F11": 1.61, "Si10–F12": 1.61}, "bader_charge_e": -0.86, "bader_charges_e": {"C1": 0.33, "N5": -1.42, "C6": 0.34, "Si10": 1.53, "F11": -0.86, "F12": -0.86}, "work_function_eV": {"clean": 4.68, "with_it": 4.53}, "d_band_centre_of_the_bonded_atoms_when_clean_eV": 1.13, "largest_move_of_a_slab_atom_Å": 0.22, "wavenumbers_cm-1": "113i 44 56 64 99 108 118 165 188 198 231 252 267 277 364 511 806 827 929 1043 1069 1114 1145 1241 1393 1412 1417 1427 1437 1458 2892 2895 2940 2949 2995 3005", "structure_Å": "C1 0.00 0.00 2.49; H2 -0.31 -0.55 3.40; H3 0.53 -0.70 1.83; H4 0.70 0.80 2.79; N5 -1.17 0.55 1.82; C6 -1.93 1.50 2.62; H7 -1.30 2.34 2.93; H8 -2.78 1.90 2.03; H9 -2.34 1.01 3.52; Si10 -2.81 -1.96 1.42; F11 -3.76 -1.15 2.45; F12 -1.94 -2.83 2.46; Si(s) -1.52 0.23 0.12; Ti(s) -2.79 -1.77 -0.99; Si(s) -4.46 -3.51 0.00"}}, "run_times": ["a search for a fragment's poses with the learned potential PET-MAD (84 atoms): 466 s on 16 vCPUs (AMD EPYC).", "a search for a step's saddles with the learned potential PET-MAD (84 atoms): 683 s on 16 vCPUs (Intel Xeon).", "rev-vdW-DF2 search for a saddle and its ends in our DFT code, with the learned potential PET-MAD choosing the steps (84 atoms): 497 s on 16 vCPUs (AMD EPYC).", "rev-vdW-DF2 relaxation of a slab in our DFT code (72 atoms): 25 s on 16 vCPUs (AMD EPYC).", "rev-vdW-DF2 single point on a slab in our DFT code, with a search for lower electronic states, 3 runs (72 to 84 atoms): 14 to 272 s each on 16 vCPUs (AMD EPYC).", "r²SCAN+rVV10 single point on a slab in our DFT code, with a search for lower electronic states, 2 runs (72 to 84 atoms): 85 to 145 s each on 16 vCPUs (AMD EPYC).", "optB88-vdW single point on a slab in our DFT code, with a search for lower electronic states, 2 runs (72 to 84 atoms): 27 to 111 s each on 16 vCPUs (AMD EPYC, Intel Xeon).", "RPBE single point on a slab in our DFT code, with a search for lower electronic states, 2 runs (72 to 84 atoms): 19 to 42 s each on 16 vCPUs (AMD EPYC, Intel Xeon).", "searches for saddles and their ends with a learned potential, and not DFT (84 atoms): 32 s on one shared H100.", "rev-vdW-DF2 force constants of an adsorbate by finite differences in our DFT code, 2 runs (84 atoms): 402 to 426 s each on 16 vCPUs (AMD EPYC)."]}